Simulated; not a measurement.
{"formula": "BaMgPF", "space_group": "P4/nmm", "property": "band gap", "method": {"name": "HSE06, without phonons or spin–orbit coupling, but for the values that name the coupling", "program": "dft", "known_error": "In our tests on 150 semiconductors to which it gave 1 to 4 eV, HSE06 missed the measured gap by 0.3 eV on average, and was up to about 1 eV too narrow in ionic ones."}, "values": {"band_gap_eV": 2.46, "gap_type": "direct", "valence_top_at": "Γ", "conduction_bottom_at": "Γ", "least_direct_gap_eV": 2.46, "band_gap_with_spin_orbit_eV": 2.43}, "structure": {"origin_choice": 2, "cell": {"a": 4.319, "c": 9.518}, "sites": [["Ba", "2c", 0.25, 0.25, 0.3404], ["Mg", "2a", 0.75, 0.25, 0], ["P", "2c", 0.25, 0.25, 0.8478], ["F", "2b", 0.75, 0.25, 0.5]], "relaxed_in": "r²SCAN", "starting_structure": "a calculated one, made by putting other elements into a structure from the Materials Project or the Crystallography Open Database and relaxing it with the learned potential PET-OMat"}, "ground_state": {"method": "r²SCAN", "program": "dft", "energy_above_hull_meV_per_atom": 0, "band_gap_eV": 2.14, "magnetic_order": "none"}, "notes_on_the_results": {"notes": ["The gap with spin–orbit coupling is HSE06's, less the 0.03 eV that the coupling takes from the gap in r²SCAN on this structure."]}, "run_times": {"this_property": ["HSE06 single point with band energies (8 atoms, 64 k-points, bands at 1 k-point): 12 s on 16 vCPUs (AMD EPYC).", "r²SCAN+SOC single point with band energies (8 atoms, 64 k-points, with a search for the band edges over many further k-points): 9 s on 16 vCPUs (AMD EPYC).", "Together these used 5.6 vCPU-minutes.", "Of these, the runs added for a study of the band edges with spin–orbit coupling (methods run: r²SCAN+SOC) used 2.4 vCPU-minutes.", "A calculation may also rest on runs that weren't added for it."]}}